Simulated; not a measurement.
{"material": "amorphous La₀.₉Ca₀.₁O₁.₄₅ on Si", "family": "amorphous insulators on silicon, germanium and other cubic channels", "design": {"channel": "Si", "host": "La", "guest": "Ca", "share": 0.1, "nitrogen": 0}, "what": "one periodic stack of amorphous La₀.₉Ca₀.₁O₁.₄₅ and Si(001), with two interfaces", "formula": "Ca4La36O74Si88", "method": "A stack is periodic, with two abrupt interfaces on Si(001), and has no native oxide, interlayer, hydrogen or fixed charge. The insulator has just enough extra anions to take the electrons of the faces' cut bonds. The insulator was melted and quenched between the faces by the learned potential PET-MAD, with every mass set to 25 u, under restraints that keep the channel whole, its back bonds free of anions, the anions apart and the film unpolarised. Then r²SCAN relaxed it for up to about eight steps at one k-point, with the channel's inner planes held, and lined up the two sides by the potentials at their atoms. The insulator's edges are medians over 6 cells of the glass alone, which PET-MAD quenched and r²SCAN relaxed. They are from PBE0 with 1/ε∞ of exact exchange, in one snapshot of PET-MAD's zero-point and 300 K vibrations. The channel's edges are HSE06's at r²SCAN's lattice, with the valence edge raised as spin–orbit coupling raises r²SCAN's. The code is our DFT code, but for the channel's lattice and spin–orbit shift and the glass's ε∞, which are VASP's.", "check_against_measurements": {"summary": "This method failed its check, against internal photoemission from one group on 12 channels and photoemission from seven groups on silicon. Between channels, a change in the insulator's conduction edge over the channel's valence edge was 0.68 eV off (root mean square), where 0.5 was allowed and predicting no change gives 0.70. A change of insulator was 0.69 eV off for electrons, against 0.64, and 0.87 for holes, against 0.92. Without silica, both were about twice as far off as predicting no change. Against internal photoemission, the conduction edges of insulators other than silica lay 0.5 eV too low on silicon, on average, and 0.5 eV too high on germanium. Barriers for holes were 0.7 eV too high on average, and Al₂O₃'s and HfO₂'s on silicon 0.9 to 2.3 eV too high. Nine of the alloy channels weren't compared, SiGe among them. The channel's gap, which the barrier for electrons subtracts, is unchecked, as are the density, the permittivity and the bonds.", "properties": {}}, "caveats": ["The potential feels no long-range field, and it sets where the ions near the interface end up, and so the interface's dipole. Melting eight pairs again in r²SCAN moved their mean barriers by up to 0.7 eV, and the standard errors leave that out.", "A stack has a gap if r²SCAN gives it over 0.3 eV at its one k-point. The others are averaged in, and the mean is unsound if they are the majority.", "By our own rule, a cell is partly crystallised if its cations' strongest Bragg peak is over half a perfect crystal's. Glassy ones have 0.15 to 0.4 of it, and some lie between.", "The hybrid's gaps of these glasses can miss those of real films by about 2 eV either way. Silica's is 9.9 eV against a measured 8.9 (Afanas'ev and Stesmans, 2000)."], "against_photoemission": "This very pair wasn't compared. In the check's AlLaO₃ on Si, the insulator's conduction edge over the channel's valence edge is within 0.1 eV of one group's measured value, and the barrier for holes is 0.36 eV above what follows from that group's gap of the insulator. In the check's LaLuO₃ on Si, the insulator's conduction edge over the channel's valence edge is 0.12 eV below one group's measured value, and the barrier for holes is 0.21 eV above what follows from that group's gap of the insulator. In the check's LaScO₃ on Si, the insulator's conduction edge over the channel's valence edge is 0.18 eV below one group's measured value, and the barrier for holes is within 0.1 eV of what follows from that group's gap of the insulator. This design may miss by another amount.", "this_stack": {"electron_barrier_ev": 1.12, "hole_barrier_ev": 2.525, "r2scan_gap_at_one_k_point_ev": 1.249}, "mean_of_all_stacks": {"electron_barrier_ev": 1.437, "hole_barrier_ev": 2.209, "percent_with_a_gap": 100.0}, "partly_crystallised": false, "strongest_bragg_peak_of_the_cations": 0.474, "mean_atom_of_the_channel_faces": {"bonds_to_insulator_anions": 2.0, "bonds_to_insulator_cations": 0.0, "bonds_along_the_face": 0.0, "share_with_under_four_bonds": 0.0}, "largest_force_left_ev_angstrom": 0.239, "quench_ps": 14.1, "structure_from_learned_potential": {"lattice_angstrom": [[10.88, 0.0, 0.0], [0.0, 10.88, 0.0], [0.0, 0.0, 31.393]], "sites_fractional": [["Si", 0.9853, 0.9828, 0.4316], ["Si", 0.2958, 0.2613, 0.4355], ["Si", 0.9831, 0.4714, 0.4342], ["Si", 0.2805, 0.7678, 0.4306], ["Si", 0.4991, 0.9651, 0.4345], ["Si", 0.763, 0.2661, 0.4324], ["Si", 0.4869, 0.4915, 0.4363], ["Si", 0.7914, 0.7613, 0.4327], ["Si", 0.1349, 0.3638, 0.3948], ["Si", 0.3946, 0.1193, 0.3916], ["Si", 0.133, 0.8775, 0.3905], ["Si", 0.3803, 0.6223, 0.3889], ["Si", 0.6254, 0.3807, 0.3911], ["Si", 0.8744, 0.1243, 0.3899], ["Si", 0.6367, 0.862, 0.3903], ["Si", 0.89, 0.6196, 0.3887], ["Si", 0.0037, 0.2495, 0.348], ["Si", 0.2548, 0.0055, 0.3475], ["Si", 0.0074, 0.7526, 0.3464], ["Si", 0.2479, 0.4978, 0.3481], ["Si", 0.5057, 0.2522, 0.3468], ["Si", 0.7491, 0.9997, 0.3468], ["Si", 0.5037, 0.7479, 0.3461], ["Si", 0.7511, 0.5034, 0.3469], ["Si", 0.125, 0.125, 0.3032], ["Si", 0.375, 0.375, 0.3032], ["Si", 0.125, 0.625, 0.3032], ["Si", 0.375, 0.875, 0.3032], ["Si", 0.625, 0.125, 0.3032], ["Si", 0.875, 0.375, 0.3032], ["Si", 0.625, 0.625, 0.3032], ["Si", 0.875, 0.875, 0.3032], ["Si", 0.0, 0.0, 0.2599], ["Si", 0.25, 0.25, 0.2599], ["Si", 0.0, 0.5, 0.2599], ["Si", 0.25, 0.75, 0.2599], ["Si", 0.5, 0.0, 0.2599], ["Si", 0.75, 0.25, 0.2599], ["Si", 0.5, 0.5, 0.2599], ["Si", 0.75, 0.75, 0.2599], ["Si", 0.125, 0.375, 0.2166], ["Si", 0.375, 0.125, 0.2166], ["Si", 0.125, 0.875, 0.2166], ["Si", 0.375, 0.625, 0.2166], ["Si", 0.625, 0.375, 0.2166], ["Si", 0.875, 0.125, 0.2166], ["Si", 0.625, 0.875, 0.2166], ["Si", 0.875, 0.625, 0.2166], ["Si", 0.0, 0.25, 0.1733], ["Si", 0.25, 0.0, 0.1733], ["Si", 0.0, 0.75, 0.1733], ["Si", 0.25, 0.5, 0.1733], ["Si", 0.5, 0.25, 0.1733], ["Si", 0.75, 0.0, 0.1733], ["Si", 0.5, 0.75, 0.1733], ["Si", 0.75, 0.5, 0.1733], ["Si", 0.125, 0.125, 0.13], ["Si", 0.375, 0.375, 0.13], ["Si", 0.125, 0.625, 0.13], ["Si", 0.375, 0.875, 0.13], ["Si", 0.625, 0.125, 0.13], ["Si", 0.875, 0.375, 0.13], ["Si", 0.625, 0.625, 0.13], ["Si", 0.875, 0.875, 0.13], ["Si", 0.9938, 0.0033, 0.0855], ["Si", 0.2511, 0.2515, 0.0859], ["Si", 0.9984, 0.4991, 0.0879], ["Si", 0.2497, 0.7525, 0.0852], ["Si", 0.498, 0.0, 0.0861], ["Si", 0.7482, 0.2547, 0.0863], ["Si", 0.4946, 0.5013, 0.0856], ["Si", 0.7516, 0.7518, 0.087], ["Si", 0.1229, 0.3794, 0.0441], ["Si", 0.373, 0.1236, 0.0415], ["Si", 0.1153, 0.8731, 0.0425], ["Si", 0.3727, 0.6268, 0.0399], ["Si", 0.6175, 0.3732, 0.0426], ["Si", 0.8716, 0.1353, 0.0411], ["Si", 0.6284, 0.8778, 0.0437], ["Si", 0.8733, 0.6206, 0.0449], ["Si", 0.018, 0.2438, 0.9983], ["Si", 0.2188, 0.0202, 0.0016], ["Si", 0.0102, 0.7243, 0.0003], ["Si", 0.2224, 0.5201, 0.9989], ["Si", 0.5148, 0.2309, 0.9972], ["Si", 0.7279, 0.0273, 0.0001], ["Si", 0.5262, 0.7333, 0.0006], ["Si", 0.7289, 0.5163, 0.0025], ["O", 0.4764, 0.5611, 0.8809], ["La", 0.895, 0.4824, 0.7081], ["La", 0.8058, 0.0488, 0.5188], ["O", 0.5016, 0.798, 0.955], ["La", 0.3011, 0.8591, 0.6193], ["O", 0.4809, 0.4027, 0.6459], ["O", 0.9358, 0.4689, 0.8232], ["O", 0.0081, 0.5258, 0.4815], ["O", 0.6275, 0.9502, 0.8801], ["O", 0.9444, 0.769, 0.957], ["O", 0.8121, 0.3426, 0.5603], ["O", 0.333, 0.2153, 0.696], ["O", 0.046, 0.4042, 0.6577], ["O", 0.767, 0.6035, 0.8796], ["O", 0.002, 0.2941, 0.9499], ["O", 0.2803, 0.2005, 0.4828], ["La", 0.2696, 0.5956, 0.8908], ["O", 0.2305, 0.7059, 0.4732], ["La", 0.7789, 0.0941, 0.7027], ["O", 0.2103, 0.3803, 0.8649], ["La", 0.4301, 0.9558, 0.9102], ["O", 0.7607, 0.5943, 0.6655], ["O", 0.7549, 0.6995, 0.4778], ["La", 0.3721, 0.0176, 0.718], ["La", 0.1719, 0.06, 0.532], ["O", 0.3842, 0.3821, 0.451], ["O", 0.8807, 0.8787, 0.4474], ["La", 0.81, 0.7042, 0.6068], ["La", 0.9884, 0.298, 0.5952], ["O", 0.0579, 0.8467, 0.8001], ["O", 0.9952, 0.018, 0.721], ["Ca", 0.1124, 0.5794, 0.6262], ["O", 0.7904, 0.3078, 0.882], ["O", 0.8418, 0.6645, 0.7497], ["La", 0.6373, 0.9679, 0.8038], ["O", 0.8162, 0.1115, 0.8156], ["La", 0.8333, 0.0934, 0.8922], ["O", 0.1864, 0.2544, 0.5688], ["La", 0.7318, 0.7804, 0.9212], ["O", 0.5621, 0.9885, 0.4809], ["La", 0.5974, 0.9661, 0.6107], ["O", 0.04, 0.0699, 0.8765], ["O", 0.8718, 0.8608, 0.8735], ["La", 0.019, 0.7985, 0.7246], ["La", 0.4968, 0.5667, 0.8058], ["O", 0.6542, 0.126, 0.5636], ["La", 0.3928, 0.2267, 0.8121], ["O", 0.7045, 0.2181, 0.4768], ["La", 0.9942, 0.9715, 0.6282], ["O", 0.5253, 0.573, 0.7297], ["O", 0.775, 0.4602, 0.9578], ["La", 0.5174, 0.3396, 0.7142], ["O", 0.6579, 0.5924, 0.5641], ["O", 0.2901, 0.6204, 0.8121], ["O", 0.0588, 0.6483, 0.878], ["O", 0.7896, 0.9778, 0.9566], ["Ca", 0.287, 0.385, 0.5235], ["O", 0.0998, 0.5768, 0.7337], ["O", 0.7273, 0.8703, 0.5546], ["O", 0.6166, 0.1225, 0.9837], ["La", 0.2359, 0.2502, 0.9214], ["La", 0.9036, 0.6908, 0.8249], ["O", 0.3879, 0.8665, 0.4474], ["La", 0.3112, 0.6181, 0.7165], ["O", 0.951, 0.5832, 0.5715], ["O", 0.2823, 0.8235, 0.8793], ["O", 0.6322, 0.6281, 0.9866], ["O", 0.2514, 0.9768, 0.9536], ["La", 0.5713, 0.7633, 0.5146], ["O", 0.3036, 0.6465, 0.6453], ["La", 0.6582, 0.7446, 0.7119], ["O", 0.467, 0.7768, 0.5786], ["La", 0.1385, 0.4441, 0.7943], ["O", 0.7759, 0.9061, 0.6508], ["O", 0.5031, 0.8023, 0.7865], ["O", 0.1216, 0.6286, 0.9843], ["O", 0.3696, 0.1422, 0.8788], ["La", 0.036, 0.072, 0.7962], ["Ca", 0.0981, 0.2052, 0.697], ["La", 0.1016, 0.68, 0.5277], ["O", 0.6037, 0.1557, 0.6564], ["O", 0.1972, 0.0426, 0.6478], ["La", 0.3398, 0.214, 0.6201], ["O", 0.0348, 0.2745, 0.7632], ["La", 0.9321, 0.465, 0.9031], ["O", 0.5384, 0.5522, 0.4795], ["La", 0.4438, 0.5604, 0.5956], ["O", 0.0168, 0.7563, 0.6493], ["O", 0.0245, 0.0424, 0.4768], ["La", 0.6462, 0.305, 0.604], ["La", 0.6046, 0.4135, 0.9043], ["O", 0.2593, 0.4581, 0.9537], ["O", 0.4782, 0.8863, 0.6707], ["O", 0.2464, 0.8175, 0.7277], ["La", 0.0741, 0.8689, 0.9028], ["O", 0.3603, 0.4036, 0.7694], ["O", 0.4647, 0.2864, 0.9526], ["La", 0.7848, 0.321, 0.805], ["O", 0.1398, 0.8682, 0.5677], ["O", 0.868, 0.373, 0.4459], ["Ca", 0.5083, 0.1695, 0.5148], ["O", 0.7405, 0.917, 0.7445], ["O", 0.2398, 0.5523, 0.5633], ["La", 0.786, 0.4977, 0.514], ["O", 0.2625, 0.0581, 0.7855], ["O", 0.5272, 0.1236, 0.7643], ["O", 0.4606, 0.333, 0.5606], ["O", 0.3825, 0.0459, 0.5774], ["O", 0.5783, 0.3663, 0.828], ["O", 0.7448, 0.3242, 0.7285], ["La", 0.28, 0.8366, 0.8041], ["O", 0.9727, 0.089, 0.5644], ["O", 0.922, 0.1689, 0.6515], ["O", 0.125, 0.1365, 0.9903]]}, "structure_after_r2scan": {"lattice_angstrom": [[10.88, 0.0, 0.0], [0.0, 10.88, 0.0], [0.0, 0.0, 31.393]], "sites_fractional": [["Si", 0.9728, 0.9796, 0.4323], ["Si", 0.2835, 0.2591, 0.4332], ["Si", 0.9917, 0.4678, 0.4349], ["Si", 0.2811, 0.7674, 0.4327], ["Si", 0.4966, 0.9736, 0.4319], ["Si", 0.7632, 0.274, 0.4318], ["Si", 0.4731, 0.4873, 0.4313], ["Si", 0.7811, 0.7553, 0.4334], ["Si", 0.1291, 0.3601, 0.3915], ["Si", 0.3884, 0.1204, 0.3902], ["Si", 0.1283, 0.8768, 0.3932], ["Si", 0.3713, 0.6248, 0.3869], ["Si", 0.6233, 0.3812, 0.3893], ["Si", 0.8681, 0.1227, 0.3902], ["Si", 0.6337, 0.8623, 0.3899], ["Si", 0.8911, 0.6186, 0.3909], ["Si", 0.9982, 0.2454, 0.3469], ["Si", 0.2507, 0.0019, 0.3478], ["Si", 0.0059, 0.7518, 0.3473], ["Si", 0.2445, 0.4956, 0.3466], ["Si", 0.5039, 0.2512, 0.346], ["Si", 0.7468, 0.998, 0.3462], ["Si", 0.5016, 0.7476, 0.3456], ["Si", 0.753, 0.5043, 0.347], ["Si", 0.125, 0.125, 0.3032], ["Si", 0.375, 0.375, 0.3032], ["Si", 0.125, 0.625, 0.3032], ["Si", 0.375, 0.875, 0.3032], ["Si", 0.625, 0.125, 0.3032], ["Si", 0.875, 0.375, 0.3032], ["Si", 0.625, 0.625, 0.3032], ["Si", 0.875, 0.875, 0.3032], ["Si", 0.0, 0.0, 0.2599], ["Si", 0.25, 0.25, 0.2599], ["Si", 0.0, 0.5, 0.2599], ["Si", 0.25, 0.75, 0.2599], ["Si", 0.5, 0.0, 0.2599], ["Si", 0.75, 0.25, 0.2599], ["Si", 0.5, 0.5, 0.2599], ["Si", 0.75, 0.75, 0.2599], ["Si", 0.125, 0.375, 0.2166], ["Si", 0.375, 0.125, 0.2166], ["Si", 0.125, 0.875, 0.2166], ["Si", 0.375, 0.625, 0.2166], ["Si", 0.625, 0.375, 0.2166], ["Si", 0.875, 0.125, 0.2166], ["Si", 0.625, 0.875, 0.2166], ["Si", 0.875, 0.625, 0.2166], ["Si", 0.0, 0.25, 0.1733], ["Si", 0.25, 0.0, 0.1733], ["Si", 0.0, 0.75, 0.1733], ["Si", 0.25, 0.5, 0.1733], ["Si", 0.5, 0.25, 0.1733], ["Si", 0.75, 0.0, 0.1733], ["Si", 0.5, 0.75, 0.1733], ["Si", 0.75, 0.5, 0.1733], ["Si", 0.125, 0.125, 0.13], ["Si", 0.375, 0.375, 0.13], ["Si", 0.125, 0.625, 0.13], ["Si", 0.375, 0.875, 0.13], ["Si", 0.625, 0.125, 0.13], ["Si", 0.875, 0.375, 0.13], ["Si", 0.625, 0.625, 0.13], ["Si", 0.875, 0.875, 0.13], ["Si", 0.995, 0.0024, 0.086], ["Si", 0.2503, 0.2518, 0.0859], ["Si", 0.998, 0.5002, 0.0886], ["Si", 0.2498, 0.7512, 0.0848], ["Si", 0.497, 0.002, 0.086], ["Si", 0.7476, 0.2551, 0.0874], ["Si", 0.4934, 0.502, 0.0855], ["Si", 0.7503, 0.7531, 0.0878], ["Si", 0.1193, 0.3786, 0.0448], ["Si", 0.3738, 0.1274, 0.0408], ["Si", 0.1163, 0.8735, 0.0424], ["Si", 0.3689, 0.623, 0.0386], ["Si", 0.6189, 0.374, 0.0439], ["Si", 0.8702, 0.1341, 0.0433], ["Si", 0.6274, 0.8779, 0.0445], ["Si", 0.8726, 0.6226, 0.0464], ["Si", 0.0112, 0.244, 1.0], ["Si", 0.2169, 0.0251, 0.0023], ["Si", 0.0083, 0.724, 0.0013], ["Si", 0.2153, 0.5134, 0.9974], ["Si", 0.5196, 0.2342, 0.9971], ["Si", 0.729, 0.0274, 0.0016], ["Si", 0.5246, 0.7335, 0.0021], ["Si", 0.7286, 0.5191, 0.0043], ["O", 0.4716, 0.5739, 0.8815], ["La", 0.898, 0.4817, 0.7103], ["La", 0.7703, 0.0518, 0.5157], ["O", 0.5021, 0.7994, 0.9565], ["La", 0.2597, 0.8744, 0.6185], ["O", 0.4567, 0.4199, 0.6462], ["O", 0.9379, 0.4787, 0.8251], ["O", 0.0497, 0.5036, 0.4806], ["O", 0.6284, 0.9617, 0.8832], ["O", 0.9407, 0.7674, 0.9581], ["O", 0.7761, 0.401, 0.5694], ["O", 0.3045, 0.2169, 0.6934], ["O", 0.0323, 0.4088, 0.656], ["O", 0.7671, 0.6126, 0.8813], ["O", 0.987, 0.2893, 0.9513], ["O", 0.2578, 0.2067, 0.481], ["La", 0.2658, 0.5956, 0.8905], ["O", 0.2526, 0.7079, 0.4782], ["La", 0.7553, 0.1218, 0.7082], ["O", 0.2157, 0.3685, 0.8592], ["La", 0.4286, 0.9561, 0.912], ["O", 0.7747, 0.5947, 0.6648], ["O", 0.7369, 0.6919, 0.4775], ["La", 0.374, 0.0377, 0.7208], ["La", 0.1367, 0.0808, 0.5344], ["O", 0.3715, 0.3805, 0.4463], ["O", 0.873, 0.8708, 0.4483], ["La", 0.7675, 0.6879, 0.5986], ["La", 0.9524, 0.308, 0.596], ["O", 0.0538, 0.8621, 0.8026], ["O", 0.9848, 0.0298, 0.7236], ["Ca", 0.0911, 0.599, 0.6256], ["O", 0.7879, 0.3181, 0.8834], ["O", 0.8422, 0.6748, 0.7514], ["La", 0.6334, 0.9765, 0.8064], ["O", 0.8136, 0.1233, 0.8176], ["La", 0.8315, 0.1063, 0.8947], ["O", 0.1465, 0.2829, 0.5646], ["La", 0.7311, 0.7893, 0.9227], ["O", 0.552, 0.0076, 0.4787], ["La", 0.5698, 0.9704, 0.6103], ["O", 0.0456, 0.0899, 0.8809], ["O", 0.8719, 0.8712, 0.8749], ["La", 0.0236, 0.8144, 0.7254], ["La", 0.4908, 0.5816, 0.8065], ["O", 0.6265, 0.1359, 0.5631], ["La", 0.3906, 0.2408, 0.8166], ["O", 0.6995, 0.2452, 0.4778], ["La", 0.9504, 0.9769, 0.6242], ["O", 0.5202, 0.5912, 0.7297], ["O", 0.7755, 0.4671, 0.9592], ["La", 0.5023, 0.3564, 0.7137], ["O", 0.6086, 0.6026, 0.5565], ["O", 0.2828, 0.6282, 0.8128], ["O", 0.0559, 0.6558, 0.8805], ["O", 0.7964, 0.9833, 0.9584], ["Ca", 0.229, 0.4105, 0.5159], ["O", 0.0983, 0.586, 0.7325], ["O", 0.6947, 0.8759, 0.551], ["O", 0.618, 0.1215, 0.9851], ["La", 0.2027, 0.2298, 0.9151], ["La", 0.9056, 0.6992, 0.8261], ["O", 0.3907, 0.8692, 0.4449], ["La", 0.3079, 0.6367, 0.7143], ["O", 0.9479, 0.6287, 0.5735], ["O", 0.275, 0.8231, 0.8832], ["O", 0.6313, 0.6295, 0.9883], ["O", 0.2454, 0.9866, 0.9533], ["La", 0.5366, 0.7738, 0.5127], ["O", 0.2855, 0.6587, 0.6441], ["La", 0.6755, 0.7445, 0.7101], ["O", 0.4397, 0.7956, 0.5766], ["La", 0.1382, 0.4488, 0.7915], ["O", 0.7415, 0.873, 0.6463], ["O", 0.4943, 0.8144, 0.7972], ["O", 0.1164, 0.6258, 0.985], ["O", 0.3615, 0.1353, 0.8796], ["La", 0.0316, 0.0855, 0.796], ["Ca", 0.0773, 0.205, 0.6937], ["La", 0.0765, 0.6999, 0.522], ["O", 0.5834, 0.1679, 0.6621], ["O", 0.1393, 0.08, 0.6333], ["La", 0.2994, 0.236, 0.6177], ["O", 0.0128, 0.2916, 0.7599], ["La", 0.9298, 0.4763, 0.9054], ["O", 0.5202, 0.5488, 0.4751], ["La", 0.4071, 0.569, 0.5912], ["O", 0.054, 0.8013, 0.652], ["O", 0.0022, 0.046, 0.4768], ["La", 0.6133, 0.3102, 0.6054], ["La", 0.603, 0.4279, 0.9055], ["O", 0.2408, 0.4499, 0.9515], ["O", 0.4288, 0.9205, 0.6634], ["O", 0.2465, 0.8331, 0.7317], ["La", 0.0705, 0.874, 0.9051], ["O", 0.3559, 0.4106, 0.7685], ["O", 0.4807, 0.296, 0.9527], ["La", 0.7817, 0.3342, 0.8072], ["O", 0.1069, 0.8827, 0.5619], ["O", 0.8686, 0.3799, 0.4457], ["Ca", 0.4596, 0.1723, 0.5194], ["O", 0.7183, 0.9308, 0.7428], ["O", 0.2097, 0.5726, 0.5612], ["La", 0.7107, 0.4808, 0.506], ["O", 0.2538, 0.0755, 0.788], ["O", 0.5251, 0.1359, 0.7673], ["O", 0.4326, 0.3477, 0.5598], ["O", 0.3502, 0.0725, 0.5735], ["O", 0.5754, 0.3807, 0.8298], ["O", 0.7282, 0.3367, 0.7311], ["La", 0.2753, 0.85, 0.8075], ["O", 0.9282, 0.1057, 0.5622], ["O", 0.8799, 0.1766, 0.6517], ["O", 0.1209, 0.1399, 0.9921]]}, "definitions": "The barrier for holes is the channel's valence edge less the insulator's, and that for electrons is the insulator's conduction edge less the channel's. By our own rule, the glass's valence edge passes over one filled level for every 20 anions, which in oxides usually puts it 0.2 to 0.7 eV under the highest, and with nitrogen can put it further. Its conduction edge passes over up to as many empty levels that are spread over fewer than ten atoms.", "run_times": ["r²SCAN and HSE06 on the channel's crystal in our DFT code (8 atoms): 26 s on 16 vCPUs (Intel Xeon).", "melt, quench and vibrations of the glass with PET-MAD, 6 runs (93 atoms): 1,670 to 1,795 s each on 4 vCPUs (AMD EPYC).", "r²SCAN relaxation of the glass in our DFT code, 6 runs (93 atoms): 299 to 1,258 s each on 16 vCPUs (AMD EPYC, Intel Xeon).", "levels of the glass in our DFT code, once with HSE06 and twice with dielectric-dependent PBE0, 6 runs (93 atoms): 325 to 815 s each on 16 vCPUs (AMD EPYC, Intel Xeon).", "melt and quench of the insulator on the channel with PET-MAD, 10 runs (202 atoms): 505 to 1,480 s each on 16 vCPUs (AMD EPYC, Intel Xeon).", "r²SCAN relaxation of the stack in our DFT code, 10 runs (202 atoms): 169 to 538 s each on 16 vCPUs (AMD EPYC, Intel Xeon)."]}